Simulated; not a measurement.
{"formula": "La5AgSe8", "space_group": "I-4", "property": "band gap under pressure", "method": {"name": "r²SCAN+rVV10, from cells of slightly less and more volume with the shape and atoms relaxed, at 0 K", "program": "dft", "known_error": "In our tests of r²SCAN on nine mostly stiff crystals without moments, the gap's dE/d ln V was on average 1.0 eV from the measured one and its dE/dP 7 meV per GPa, though a soft crystal's error per GPa can be many times that."}, "notes": ["The remaining notes are on the crystal's structure and ground state.", "r²SCAN+rVV10 puts Cu's and Ag's filled d levels too high, so such a compound's gap is typically 0.6 to 1.1 eV too narrow, and can close."], "caution": "Some of these results are doubtful; see the notes after them.", "structure": {"cell": {"a": 8.982, "c": 9.111}, "sites": [["Ag", "2a", 0, 0, 0], ["La", "2c", 0, 0.5, 0.25], ["La", "8g", 0.1303, 0.251, 0.6317], ["Se", "8g", 0.0684, 0.3176, 0.955], ["Se", "8g", 0.0777, 0.1806, 0.3138]], "relaxed_in": "r²SCAN+rVV10", "starting_structure": "a calculated one from the Materials Project"}, "values": {"gap_slope_with_pressure_meV_per_GPa": -16.4, "gap_slope_with_log_volume_eV": 1.08, "least_direct_gap_slope_with_log_volume_eV": 1.36, "hydrostatic_bulk_modulus_GPa": 65.4}, "ground_state": {"method": "r²SCAN+rVV10", "program": "dft", "energy_above_hull_meV_per_atom": 16, "band_gap_eV": 1.68, "magnetic_order": "none"}, "notes_on_the_results": {"notes": ["With 2% less and more volume (steps of 0.02 in ln V), and the shape and atoms relaxed, the pressure changes by +1.37 and −1.25 GPa, which is a bulk modulus of 65.4 GPa. Each 1% of volume changes a by 0.34% and c by 0.31%.", "The r²SCAN+rVV10 gap changes by −20 meV when squeezed and by +23 meV when stretched, so dE/d ln V is 1.08 eV and dE/dP is −16.4 meV per GPa.", "The least direct gap changes by −27 meV when squeezed and by +27 meV when stretched, so its dE/d ln V is 1.36 eV and its dE/dP is −20.8 meV per GPa.", "Its elastic constants didn't settle whether the structure is mechanically stable, and these results are for it with its symmetry kept."]}, "run_times": {"this_property": ["r²SCAN+rVV10 relaxation in a fixed cell, 5 runs (14 atoms, 108 k-points): from 12 s (1 step) to 31 s (4 steps) on 16 vCPUs (AMD EPYC), summing to 1.8 min.", "r²SCAN+rVV10 single point with band energies, 3 runs (14 atoms, 3×3×3 k-mesh, bands at 15 k-points): 24 to 25 s each on 4 vCPUs (AMD EPYC), summing to 73 s.", "Together these used 33 vCPU-minutes."]}}